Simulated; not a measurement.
{"formula": "Eu2RuH6", "space_group": "Fm-3m", "property": "band gap and magnetic moments under pressure", "method": {"name": "r²SCAN, from cells of slightly less and more volume with the shape and atoms relaxed, at 0 K", "program": "dft", "known_error": "In our tests of r²SCAN on nine mostly stiff crystals without moments, the gap's dE/d ln V was on average 1.0 eV from the measured one and its dE/dP 7 meV per GPa, though a soft crystal's error per GPa can be many times that, and those tests say nothing of a magnet's slopes."}, "notes": ["The remaining notes are on the crystal's structure and ground state.", "r²SCAN can make the volume of a compound of divalent Eu 5% too small.", "r²SCAN puts europium's filled 4f states too high, so the real gap may be much wider than r²SCAN's.", "r²SCAN can choose the wrong magnetic order, or give one to a crystal that really has none."], "caution": "Some of these results are doubtful; see the notes after them.", "structure": {"cell": {"a": 7.469}, "sites": [["Eu", "8c", 0.25, 0.25, 0.25], ["Ru", "4a", 0, 0, 0], ["H", "24e", 0.2303, 0, 0]], "relaxed_in": "r²SCAN", "starting_structure": "a calculated one from the Materials Project"}, "values": {"gap_slope_with_pressure_meV_per_GPa": -14.7, "gap_slope_with_log_volume_eV": 0.83, "least_direct_gap_slope_with_log_volume_eV": 0.76, "log_moment_slope_with_log_volume": 0.02, "hydrostatic_bulk_modulus_GPa": 56.5}, "ground_state": {"method": "r²SCAN", "program": "dft", "energy_above_hull_meV_per_atom": 0, "band_gap_eV": 0.12, "magnetic_order": "ferromagnetic"}, "notes_on_the_results": {"notes": ["With 1% less and more volume (steps of 0.01 in ln V), and the shape and atoms relaxed, in the same magnetic order, the pressure changes by +0.58 and −0.55 GPa, which is a bulk modulus of 56.5 GPa.", "The r²SCAN gap changes by −8 meV when squeezed and by +9 meV when stretched, so dE/d ln V is 0.83 eV and dE/dP is −14.7 meV per GPa.", "The least direct gap changes by −7 meV when squeezed and by +8 meV when stretched, so its dE/d ln V is 0.76 eV and its dE/dP is −13.4 meV per GPa.", "The integral of the spin density's size, which is 1.58 μB per atom, changes by −0.02% when squeezed and by +0.02% when stretched, so d ln m/d ln V is 0.02. The net moment doesn't change.", "A slope of under 1 eV in the volume is within the method's error, so even its sign is unsure."]}, "run_times": {"this_property": ["r²SCAN relaxation in a fixed cell, 3 runs (9 atoms, 7×7×7 k-mesh, spin-polarised): from 11 s (1 step) to 16 s (3 steps) on 4 vCPUs (AMD EPYC), summing to 41 s.", "r²SCAN single point with band energies, 3 runs (9 atoms, 7×7×7 k-mesh, bands at 54 k-points, spin-polarised): 13 to 14 s each on 4 vCPUs (AMD EPYC), summing to 40 s.", "Together these used 5.4 vCPU-minutes."]}}